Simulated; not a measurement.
{"formula": "FePd2O6", "space_group": "P-31m", "property": "a calculation that gave no result", "of": {"calculation": "the phonons' Boltzmann equation", "settings": {"functional": "r2SCAN", "temperature": 300, "grain": 100}}, "method": {"name": "the phonons' Boltzmann equation, for the crystal as relaxed in r²SCAN+rVV10", "program": "dft"}, "notes": ["The remaining notes are on the crystal's structure and ground state.", "Without a U, the gap in r²SCAN+rVV10 of a compound with moments on an open d shell can be several times too narrow.", "r²SCAN+rVV10 can choose the wrong magnetic order, or give one to a crystal that really has none."], "caution": "The crystal's structure or ground state is in some doubt; see the notes after the results.", "structure": {"cell": {"a": 5.211, "c": 4.246}, "sites": [["Fe", "1a", 0, 0, 0], ["Pd", "2c", "1/3", "2/3", 0], ["O", "6k", 0.3254, 0, 0.2256]], "relaxed_in": "r²SCAN+rVV10", "starting_structure": "a calculated one from the Alexandria database"}, "ground_state": {"method": "r²SCAN+rVV10", "program": "dft", "energy_above_hull_meV_per_atom": 122, "magnetic_order": "antiferromagnetic"}, "notes_on_the_results": {"notes": ["The conductivity isn't settled, since in 15 of the 26 pairs of displaced supercells the electrons settled with other magnetic moments than the crystal's at rest.", "The remaining notes are on the crystal's structure and ground state.", "In its magnetic order, a distortion strains the crystal by up to 1.8% and shifts atoms by up to 0.07 Å, which is averaged out in the structure that is given."]}, "run_times": {"this_calculation": ["Drawing of randomly displaced supercells: 2 s on 4 vCPUs (Intel Xeon).", "r²SCAN+rVV10 single point, 56 runs (spin-polarised): from 33 s (54 atoms, 36 k-points) to 16 min (90 atoms, 3×3×3 k-mesh) on 16 vCPUs, summing to 2.6 h.", "Together these used 41 vCPU-hours."]}}